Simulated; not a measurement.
{"formula": "Ba2CdZnO2Se2", "space_group": "P3m1", "property": "refractive index and optical absorption", "method": {"name": "r²SCAN by independent particles, moved to HSE06's gap, without excitons, local fields, phonons or spin–orbit coupling", "program": "dft", "known_error": "In our tests on 54 crystals with direct gaps over 1.2 eV, it missed the refractive index measured below the gap by 3% on average, while Abbe numbers were about a quarter too high, and absorption near the edge was often only half the measured."}, "notes": ["The onsets share the error of HSE06's gap. In our tests on 150 semiconductors to which it gave 1 to 4 eV, HSE06 missed the measured gap by 0.3 eV on average, and was up to about 1 eV too narrow in ionic ones.", "The remaining notes are on the crystal's structure and ground state.", "The gap of an oxide of Zn, Cd, In or tetravalent Sn in r²SCAN is often half the real one."], "caution": "Some of these results are doubtful; see the notes after them.", "structure": {"cell": {"a": 4.233, "c": 12.513}, "sites": [["Ba", "1a", 0, 0, 0], ["Ba", "1b", "1/3", "2/3", 0.4829], ["Cd", "1c", "2/3", "1/3", 0.7134], ["Zn", "1c", "2/3", "1/3", 0.212], ["O", "1c", "2/3", "1/3", 0.0616], ["O", "1c", "2/3", "1/3", 0.5436], ["Se", "1a", 0, 0, 0.28], ["Se", "1b", "1/3", "2/3", 0.7986]], "relaxed_in": "r²SCAN", "starting_structure": "a calculated one from the Open Quantum Materials Database"}, "values": {"refractive_index_at_long_wavelengths": 2.2, "electronic_permittivity": 4.83, "refractive_index_at_589_nm": 2.32, "refractive_index_at_589_nm_by_polarisation": {"across c": 2.4, "along c": 2.16}, "birefringence_at_long_wavelengths": 0.171, "birefringence_at_589_nm": 0.238, "abbe_number": null, "onset_of_direct_absorption_at_1_per_μm_eV": 2.75, "onset_above_band_gap_eV": 0.04, "onset_of_direct_absorption_at_10_per_μm_eV": 3.24, "direct_absorption_at_589_nm_per_μm": 0, "efficiency_of_an_ideal_solar_cell_0.5_μm_thick_by_direct_absorption_percent": 7.6}, "ground_state": {"method": "r²SCAN", "program": "dft", "energy_above_hull_meV_per_atom": 24, "magnetic_order": "none"}, "notes_on_the_results": {"notes": ["Every transition is moved up by 0.50 eV, which makes the least direct gap 2.71 eV, as in HSE06. That is also its band gap.", "The transition across r²SCAN's least direct gap, at Γ, is allowed: its Kane energy 2|p|²/m is 4.34 eV, as a mean over polarisations (6.5 across c and 0.00 along c). That is summed over the 2 transitions within about 0.03 eV of the lowest.", "Some polarisation reaches 1 per μm at 2.73 eV, and at 2.98 eV all of them do, a spread of 0.25 eV. By axis, it is first reached at 2.73 eV across c and 2.98 eV along c.", "Up to 10 eV, the mean ε₂, smoothed by 0.1 eV, has peaks of 5.7 at 4.9 eV, 6.7 at 5.8 eV and 7.9 at 6.7 eV.", "The mean index rises by 0.1271 from 656 to 486 nm, for an Abbe number of 10.4, which doesn't count, since the crystal absorbs at or near those wavelengths.", "Sunlight (AM1.5G) offers 3.9 mA/cm² above the band gap of 2.71 eV, of which a film 500 nm thick on a mirror, with no reflection at its front, absorbs 3.4. With only the radiative loss of a perfect absorber with that gap, a film's efficiency would be 7.6%.", "Spin–orbit coupling, which is left out, narrows the least direct gap by 0.13 eV, and may move the onsets by as much."]}, "run_times": {"this_property": ["HSE06 single point with band energies (8 atoms, 72 k-points, bands at 1 k-point): 27 s on 16 vCPUs (Intel Xeon).", "r²SCAN single point with independent-particle optics (8 atoms, 144 k-points, 95 bands, k·p interpolation between the k-points): 77 s on 4 vCPUs (Intel Xeon).", "r²SCAN single point with independent-particle optics (8 atoms, 144 k-points, 1 k-point for the optics, 25 empty bands): 42 s on 4 vCPUs (Intel Xeon).", "Together these used 15 vCPU-minutes."]}}